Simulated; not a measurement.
{"formula": "CeO2", "space_group": "Fm-3m", "property": "a dopant's or impurity's charge states, levels and formation energy", "of": {"defect": "As on Ce's site"}, "series": ["Guests on Ce's site in CeO2 (Fm-3m)", "As on Ce's site in different crystals"], "results": {"r²SCAN": {"method": {"name": "r²SCAN supercell at one k-point, searched from several starting structures in PBEsol, corrected for its size, and set against HSE06's band edges, with the energies of the states that are stable or nearly so from a larger supercell of 117 atoms", "program": "VASP 6.6.1 for the supercells and the alignment of the band edges, and our DFT code for the host's permittivities, gap in HSE06 and competing phases, with our own scripts for the search, the relaxations and the size correction", "known_error": "As it's run here, 16 levels of single donors were 0.12 eV from measured ones on average, or 39% of their mean depth. It gave no value for 4 more, which may be the harder ones. The tests of the method as it's run here weren't blind: the calculation, and our rules for which values count, were refined after results on those cases had been seen, though nothing was fitted to them. With earlier builds and no larger supercell, a blind test missed our pass mark on 20 donors, whose depths were 0.15 eV from measured ones on average (75% of the mean depth). Formation energies were checked only for 8 interstitial 3d metals in Si, and were 0.43 eV (16%) from measured ones on average, and mostly too low.", "formation_energies": "They are VASP's, all lowered by 0.10 eV, which is our DFT code's difference from it on single points at a charge of +1, each with its own elements. That is because VASP's PAW files here are lighter."}, "values": {"host_band_gap_in_HSE06_eV": 3.63, "stable_charges": [1], "further_charges_may_be_stable": true, "transition_levels": [], "formation_energy_with_fermi_level_at_valence_band_top_eV": {"+1": -0.76}, "formation_energy_with_fermi_level_in_mid_gap_eV": 1.05, "growth_for_these_energies": {"favours_the_defect": "most", "chemical_potentials_from_elements_at_0_K_eV": {"As": -1.98, "Ce": -8.97}, "in_equilibrium_with": ["solid CeAsO₄ from the Materials Project"]}}, "bader_charges": {"method": "Bader's partition of r²SCAN's density in our DFT code, on VASP's structures and spins, in units of e. They are usually much smaller than formal charges.", "by_the_cell's_charge": {"+1": {"guest": 2.79, "atom_that_it_replaces": 2.41, "nearest_neighbours": [{"element": "O", "count": 4, "mean_charge": -1.23, "in_the_perfect_crystal": -1.2}]}, "−1": {"guest": 1.83, "atom_that_it_replaces": 2.41, "nearest_neighbours": [{"element": "O", "count": 4, "mean_charge": -1.22, "in_the_perfect_crystal": -1.2}]}}}, "second_code": {"method": "Our DFT code repeated the stable states in r²SCAN as single points on VASP's structures and spins, with its own PAW files and its own energies of the elements. It then searched each for a lower electronic state, with the spin free and the atoms held. The structures, the band edges, any change in a larger supercell and any hydrogen-like estimate are taken from the first calculation, so those aren't checked.", "formation_energy_from_the_elements_in_mid_gap": {"VASP_eV": 8.15, "dft_eV": 8.05, "difference_as_percent": -1.3}, "search_by_charge": {"+1": "It found no state more than 0.05 eV lower.", "−1": "It found no state more than 0.05 eV lower."}}}, "HSE06": {"method": {"name": "HSE06 supercell at one k-point, with the atoms relaxed from where r²SCAN left them after a search in PBEsol, and corrected for its size, with r²SCAN's changes of energy in a larger supercell of 117 atoms", "program": "Our DFT code, after the semilocal runs in VASP 6.6.1, with our own scripts for the search, the relaxations and the size correction", "known_error": "As it's run here, 19 levels of single donors were 0.10 eV from measured ones on average, or 32% of their mean depth. It gave no value for 1 more, which may be the harder ones. The tests of the method as it's run here weren't blind: the calculation, and our rules for which values count, were refined after results on those cases had been seen, though nothing was fitted to them. With an earlier build of VASP, no larger supercell and the atoms held, a blind test missed our pass mark on 20 donors, whose depths were 0.13 eV from measured ones on average (59% of the mean depth)."}, "values": {"host_band_gap_eV": 3.63, "stable_charges": null, "transition_levels": [{"charges": "+1/0", "above_valence_band_eV": 2.96, "below_conduction_band_eV": 0.67}, {"charges": "0/-1", "above_valence_band_eV": null, "below_conduction_band_eV": null}], "capture_of_a_carrier": {"charge_before": 0, "captures": "hole", "zero_phonon_line_eV": 2.96, "relaxation_energy_eV": 0.85, "mean_phonon_energy_meV": 64, "huang_rhys_factor": 13.4, "classical_barrier_to_nonradiative_capture_eV": 1.3, "emission_peak_if_radiative_eV": 2.11, "emission_width_at_300_K_eV": 0.6}}}, "DD-RSH-CAM": {"method": {"name": "DD-RSH-CAM supercell at one k-point, with the atoms relaxed from where r²SCAN left them after a search in PBEsol, and corrected for its size, with r²SCAN's changes of energy in a larger supercell of 117 atoms", "program": "Our DFT code, after the semilocal runs in VASP 6.6.1, with our own scripts for the search, the relaxations and the size correction", "known_error": "As it's run here, 20 levels of single donors were 0.15 eV from measured ones on average, or 50% of their mean depth, and mostly too deep. The tests of the method as it's run here weren't blind: the calculation, and our rules for which values count, were refined after results on those cases had been seen, though nothing was fitted to them. With an earlier build of VASP, no larger supercell and the atoms held, a blind test missed our pass mark on 17 donors, whose depths were 0.19 eV from measured ones on average (79% of the mean depth)."}, "values": {"host_band_gap_eV": 5.13, "stable_charges": null, "transition_levels": [{"charges": "+1/0", "above_valence_band_eV": 3.41, "below_conduction_band_eV": 1.73}, {"charges": "0/-1", "above_valence_band_eV": null, "below_conduction_band_eV": null}], "capture_of_a_carrier": {"charge_before": 0, "captures": "hole", "zero_phonon_line_eV": 3.41, "relaxation_energy_eV": 1.04, "mean_phonon_energy_meV": 65, "huang_rhys_factor": 16.0, "classical_barrier_to_nonradiative_capture_eV": 1.34, "emission_peak_if_radiative_eV": 2.36, "emission_width_at_300_K_eV": 0.66}}}}, "agreement": "This defect has no settled list of stable charges in HSE06 or DD-RSH-CAM, so the functionals aren't compared on those, or on whether it has donor or acceptor levels. The one level that can be compared is (+1/0): HSE06 and DD-RSH-CAM put it 82% and 66% of the way up their gaps, and differ by 16% of the gap. Levels that aren't settled in HSE06 and DD-RSH-CAM are left out of this comparison, and may differ more. These results aren't independent: the hybrids start from r²SCAN's structures and spins, or from each other's, and try no other charge, and r²SCAN takes HSE06's band edges.", "formation_energy_from_the_elements_in_mid_gap": {"about": "The guest comes from its element at 0 K, and any atom that it replaces returns to its own, so no compound limits their chemical potentials. The Fermi level is in the middle of HSE06's gap, and each method has its own lowest charge there. The elements have r²SCAN's structures and magnetic orders in each method, but for weak moments and moves worth under 0.05 eV, and any change that r²SCAN found in a larger supercell is added in each. Unless it's noted otherwise, the r²SCAN and rev-vdW-DF2 values are VASP's, shifted by our DFT code's difference from it on single points in r²SCAN. The HSE06 value comes from the same code and supercells as its levels, with no dispersion forces. The rev-vdW-DF2 value comes from single points in VASP on r²SCAN's structures and spins, at each charge within 0.5 eV of the lowest in r²SCAN. HSE06's and rev-vdW-DF2's formation energies haven't been checked against measurements. HSE06's value rests on elemental Ce, and a hybrid is poorly suited to a metal with partly filled d bands.", "r²SCAN": {"program": "VASP, shifted towards our DFT code", "charge": 1, "energy_eV": 8.05}, "HSE06": {"program": "our DFT code", "charge": 1, "energy_eV": 7.77, "by_charge_with_fermi_level_at_valence_band_top_eV": {"+1": 5.96, "0": 8.92}}, "rev-vdW-DF2": {"program": "VASP, shifted towards our DFT code", "charge": 1, "energy_eV": 8.09}, "agreement": {"on_the_sign": "they agree", "spread_eV": 0.32, "spread_as_percent_of_the_mean_size": 4}}, "explaining_quantities": {"about": "These are for the first supercell, and the charges that came out stable, except those whose energy is only an estimate. Each functional relaxes from the last one's structure, and stops once it's predicted to gain under 8 meV more (16 in r²SCAN, after its first step), so distances may be a few hundredths of an Å off its own minimum, or still the last one's. One k-point can split bonds that should be equal, by as much as 6% for a soft centre in a narrow gap, and so a splitting of that size doesn't show a real distortion. A guest's move off its site may be false too. Orbitals are Kohn–Sham ones at the supercell's one k-point, which misses the band edges, and count from that functional's own valence-band top with no correction for the cell's charge, so they aren't transition levels. The nearest atoms needn't all be bonded.", "host_band_edges_on_r²SCAN's_structure_with_the_mean_potentials_aligned": {"r²SCAN": {"valence_band_top_eV": 0.0, "conduction_band_bottom_eV": 2.16}, "HSE06": {"valence_band_top_eV": -0.56, "conduction_band_bottom_eV": 3.07}}, "host_static_permittivity_in_r²SCAN_principal_values": [28.2, 28.2, 28.2], "r²SCAN": {"moments_and_shares": "within VASP's atomic spheres", "nearest_atoms_of_the_replaced_atom_Å": {"O": [2.35, 2.35, 2.35, 2.35, 2.35, 2.35, 2.35, 2.35]}, "by_charge": {"+1": {"nearest_atoms_Å": {"O": [1.74, 1.74, 1.74, 1.74, 2.78, 2.78, 2.78, 2.78]}, "guest_off_its_site_Å": 0.0, "largest_move_of_a_host_atom_Å": 0.62, "the_cell's_moment_μB": 0, "highest_filled_orbital": {"eV": -0.07, "percent_on_the_guest": 0}, "lowest_empty_orbital": {"eV": 2.21, "percent_on_the_guest": 0}}, "-1": {"is_settled": false, "nearest_atoms_Å": {"O": [1.96, 1.97, 1.97, 1.98, 2.89, 2.89, 2.89, 2.9]}, "guest_off_its_site_Å": 0.54, "largest_move_of_a_host_atom_Å": 0.19, "the_cell's_moment_μB": 0, "highest_filled_orbital": {"eV": 0.58, "percent_on_the_guest": 24}, "lowest_empty_orbital": {"eV": 2.22, "percent_on_the_guest": 0}}}}, "HSE06": {"moments_and_shares": "Hirshfeld's and Voronoi's, in our DFT code", "nearest_atoms_of_the_replaced_atom_Å": {"O": [2.35, 2.35, 2.35, 2.35, 2.35, 2.35, 2.35, 2.35]}, "by_charge": {"+1": {"is_settled": false, "nearest_atoms_Å": {"O": [1.72, 1.72, 1.72, 1.72, 2.84, 2.84, 2.84, 2.84]}, "guest_off_its_site_Å": 0.0, "largest_move_of_a_host_atom_Å": 0.63, "the_cell's_moment_μB": 0, "highest_filled_orbital": {"eV": -0.12, "percent_on_the_guest": 0}, "lowest_empty_orbital": {"eV": 3.75, "percent_on_the_guest": 0}}, "0": {"is_settled": false, "nearest_atoms_Å": {"O": [1.72, 1.72, 1.72, 1.72, 2.83, 2.84, 2.84, 2.84]}, "guest_off_its_site_Å": 0.0, "largest_move_of_a_host_atom_Å": 0.64, "the_cell's_moment_μB": 1, "moment_on_the_guest_μB": 0.0, "highest_filled_orbital": {"eV": 2.8, "percent_on_the_guest": 0}, "lowest_empty_orbital": {"eV": 3.75, "percent_on_the_guest": 0}}, "-1": {"is_settled": false, "nearest_atoms_Å": {"O": [1.95, 1.96, 1.96, 1.97, 2.96, 2.96, 2.97, 2.97]}, "guest_off_its_site_Å": 0.58, "largest_move_of_a_host_atom_Å": 0.23, "the_cell's_moment_μB": 0, "highest_filled_orbital": {"eV": 0.84, "percent_on_the_guest": 29}, "lowest_empty_orbital": {"eV": 3.72, "percent_on_the_guest": 0}}}}, "DD-RSH-CAM": {"moments_and_shares": "Hirshfeld's and Voronoi's, in our DFT code", "nearest_atoms_of_the_replaced_atom_Å": {"O": [2.35, 2.35, 2.35, 2.35, 2.35, 2.35, 2.35, 2.35]}, "by_charge": {"+1": {"is_settled": false, "nearest_atoms_Å": {"O": [1.71, 1.71, 1.71, 1.71, 2.88, 2.88, 2.88, 2.88]}, "guest_off_its_site_Å": 0.0, "largest_move_of_a_host_atom_Å": 0.65, "the_cell's_moment_μB": 0, "highest_filled_orbital": {"eV": -0.16, "percent_on_the_guest": 0}, "lowest_empty_orbital": {"eV": 5.25, "percent_on_the_guest": 0}}, "0": {"is_settled": false, "nearest_atoms_Å": {"O": [1.71, 1.71, 1.71, 1.71, 2.86, 2.87, 2.88, 2.88]}, "guest_off_its_site_Å": 0.01, "largest_move_of_a_host_atom_Å": 0.65, "the_cell's_moment_μB": 1, "moment_on_the_guest_μB": 0.0, "highest_filled_orbital": {"eV": 1.87, "percent_on_the_guest": 0}, "lowest_empty_orbital": {"eV": 5.25, "percent_on_the_guest": 0}}, "-1": {"is_settled": false, "nearest_atoms_Å": {"O": [1.95, 1.95, 1.96, 1.96, 3.01, 3.02, 3.01, 3.02]}, "guest_off_its_site_Å": 0.61, "largest_move_of_a_host_atom_Å": 0.27, "the_cell's_moment_μB": 0, "highest_filled_orbital": {"eV": 1.01, "percent_on_the_guest": 33}, "lowest_empty_orbital": {"eV": 5.18, "percent_on_the_guest": 0}}}}}, "structure": {"host": {"relaxed_in": "r²SCAN", "relaxed_by": "our DFT code", "cell": {"a": 5.438}, "sites": [["Ce", "4a", 0, 0, 0], ["O", "8c", 0.25, 0.25, 0.25]], "starting_structure": "a measured one from the Crystallography Open Database"}, "defect_in_r²SCAN": {"supercell_vectors_Å": [[-2.719, 5.438, 8.156], [8.156, 5.438, 2.719], [-8.156, 5.438, -2.719]], "the_16_nearest_atoms_from_the_guest_by_charge_Å": {"+1": [["O", 1.02, 0.99, 1.01], ["O", -1.01, -0.99, 1.02], ["O", 1.01, -0.99, -1.01], ["O", -1.01, 0.99, -1.01], ["O", -1.61, -1.63, -1.58], ["O", -1.58, 1.63, 1.61], ["O", 1.58, 1.63, -1.61], ["O", 1.61, -1.63, 1.58], ["Ce", -0.07, -2.73, -2.7], ["Ce", -2.71, 2.73, 0.07], ["Ce", 2.7, 2.73, -0.07], ["Ce", 0.07, -2.73, 2.71], ["Ce", 2.72, -0.07, 2.73], ["Ce", -2.72, -0.07, -2.73], ["Ce", 2.73, 0.07, -2.72], ["Ce", -2.73, 0.07, 2.72]], "-1, not settled": [["O", 1.26, -1.26, -0.81], ["O", 1.26, 1.27, -0.81], ["O", -1.28, -1.27, -0.81], ["O", -1.28, 1.28, -0.81], ["O", 1.47, -1.46, 2.01], ["O", -1.48, -1.46, 2.01], ["O", 1.47, 1.47, 2.01], ["O", -1.48, 1.47, 2.01], ["Ce", 2.72, 0.01, -2.21], ["Ce", -2.75, 0.0, -2.19], ["Ce", 0.0, -2.74, -2.2], ["Ce", -0.01, 2.75, -2.2], ["Ce", 2.7, -2.69, 0.6], ["Ce", 2.7, 2.7, 0.6], ["Ce", -2.7, -2.7, 0.59], ["Ce", -2.7, 2.71, 0.59]]}}}, "notes": {"on all the methods": ["Charges from +1 to −1 were calculated, in a supercell of 60 atoms whose images lie 10.2 Å apart. There, at one mean-value k-point, away from Γ, VASP relaxed 29 defect structures with PBEsol, and then, with r²SCAN, the best at each charge that the defect held. A relaxation stops, often at its first step in the second functional, once it is predicted to gain under 4 meV more in the first or 8 meV in the second (16 after its first step), and that gain is counted. One that runs out of steps may have up to 50 meV left. The size correction (after Kumagai and Oba) uses a static permittivity of 28. Of the structures in PBEsol, 16 began from random distortions, at charges of +1 and −1. Where PBEsol left other forms near the best there, the lowest few were relaxed in r²SCAN too. Last, three in PBEsol began from the best structure of a nearby charge. That stage found no clearly lower state that is counted.", "Much of the conduction-band bottom lies on Ce, whose 4f levels r²SCAN misplaces, so the defect's levels are less sure than usual.", "Only the nearest neighbours are listed, so longer bonds may be left out.", "Every value leaves out spin–orbit coupling, which in r²SCAN narrows the host's gap by 0.07 eV (3%).", "The host was relaxed with its symmetry kept. On a coarser k-mesh that both codes took, VASP's gap with the supercell's PAW files differs from our DFT code's in HSE06 by −0.149 eV (−4.1%), and in DD-RSH-CAM by −0.248 eV (−4.8%). The conduction-band bottom is set by our DFT code's gap, so depths below it from VASP's cells would change by as much against VASP's own.", "DD-RSH-CAM's share of exact exchange comes from the electronic permittivity in r²SCAN, and wasn't made self-consistent. Fitted to the screening in the random-phase approximation on r²SCAN's bands, its inverse range is 1.46 Å⁻¹.", "The search can still miss a lower structure. In 91 settled defects of a random sample, twelve further random starting structures at each charge that they held lowered the least energy at some Fermi level by over 0.1 eV in 11, in r²SCAN's first supercell. The median of those falls was 0.4 eV (17% of the gap), and the largest 1.9 eV. Counting unstable charges too, 27 of 424 states fell by over 0.1 eV. This record's values include no such further random structures.", "To scale any error here, 0.1 eV is 2.8% of this crystal's gap in HSE06. The tests and other runs of ours that the methods' notes cite mostly used earlier builds of the programs."], "on r²SCAN": ["Aligned by the mean electrostatic potential, HSE06's valence-band top lies 0.56 eV below r²SCAN's, and its conduction-band bottom 0.91 eV above r²SCAN's, whose gap is 2.16 eV with the supercell's settings. Unless it is said below, a deep level stays put while those edges move, so its depth changes by that edge's shift.", "With r²SCAN, VASP also relaxed the states that are stable or nearly so in a larger supercell, of 117 atoms whose images lie 12.8 Å apart, and corrected them likewise. That changed their energies by +0.14 eV at +1, +0.01 eV at 0 and +0.02 eV at −1. The results include those changes, while the structures are the first cell's. Any other charge takes the change of the nearest one that was repeated. Counting from the valence-band top, the first cell alone gave (+1/−1) at 2.70 eV. Not all of that is settled. A still larger cell might move the formation energy by up to as much again, either way.", "At a charge of +1, it has 4 O at 1.74 Å, where Ce had 8 O at 2.35 Å (of which 4 O are now 2.78 Å away). At a charge of −1, it has 4 O at 1.97 Å, where Ce had 8 O at 2.35 Å (of which 4 O are now 2.89 Å away), and lies 0.5 Å off the site.", "These further numbers aren't settled. The distortion that traps the electron costs 0.49 eV, so that its light would peak at 2.76 eV.", "At a charge of −1, but for the move of the conduction-band bottom to HSE06's, electrons are bound hardly more deeply than in the perfect crystal, if at all, and may lie on the host. So that charge isn't counted. Whether a charge more negative than +1 is stable isn't known, since that turns on an energy that this method can't give.", "These numbers aren't settled, and are only for information. With the Fermi level at the valence-band top, the formation energy came out at 2.48 eV at a charge of 0 and 4.52 eV at −1. Counted from the valence-band top, the runs put the level (+1/−1) at 2.64 eV.", "O₂ is taken as no richer than at 1000 K and 1 bar, and all else is at 0 K. With the Fermi level less than 0.76 eV above the valence-band top its energy is below zero, so it would form until it had pushed the Fermi level back.", "HSE06 often makes so wide a gap too narrow, by a few tenths of an eV or, in the widest, by over 2 eV, so levels may lie further from one edge or both than is given, and one just inside the true gap may be missed. The edges' error also passes into the formation energies of charged states, and of those with a shallow or localised carrier.", "The chemical potentials rest on energies at 0 K in r²SCAN, by our DFT code, of the elements, the host and any competing phases, each relaxed within its symmetry and searched for lower magnetic states in small cells. Those phases were picked from lists of known and predicted crystals by earlier calculations and learned potentials' estimates, so one may have been missed. Unmeasured cells that seem to be only the host with a little of the guest weren't counted.", "The formation energy depends only on the difference between the two chemical potentials, and other pairs may give the same."], "on HSE06": ["Our DFT code then relaxed the perfect cell and four of the defect's structures in HSE06, on the same lattice. The perfect cell's atoms hardly moved. The valence-band top is the perfect cell's highest level, moved by HSE06's step from its k-point to the true top, and the gap of 3.6 eV is HSE06's by our DFT code.", "The study in r²SCAN has these doubts. At a charge of −1, but for the move of the conduction-band bottom to HSE06's, electrons are bound hardly more deeply than in the perfect crystal, if at all, and may lie on the host. So that charge isn't counted. Whether a charge more negative than +1 is stable isn't known, since that turns on an energy that this method can't give. The hybrid started only from its structures, so a level beside a charge of −1 isn't settled here either.", "At each structure's end our DFT code searched for a lower electronic state, with the net spin free. The atoms were held in that search, so it can miss a state that is lower only once they have moved. For the states that count it found none more than 0.03 eV lower.", "With r²SCAN, VASP also relaxed the states that are stable or nearly so in a larger supercell, of 117 atoms whose images lie 12.8 Å apart, and corrected them likewise. That changed their energies by +0.14 eV at +1, +0.01 eV at 0 and +0.02 eV at −1. HSE06 wasn't run in that cell, and its energies at those charges are given the same changes. Any other charge takes the change of the nearest one that was repeated.", "As the Fermi level rises through the gap, the defect's charge seems to go from +1 to 0, then −1. (+1/0) lies 2.96 eV above the valence-band top and 0.67 eV below the conduction-band bottom. (0/−1) isn't settled, and came out 3.08 eV above the valence-band top and 0.55 eV below the conduction-band bottom.", "Counting from the valence-band top, the study from r²SCAN's energies, in the same gap, has (+1/−1) at 2.64 eV. Not all of that study's levels are settled.", "At a charge of +1, it has 4 O at 1.72 Å, where Ce had 8 O at 2.35 Å (of which 4 O are now 2.84 Å away). At a charge of 0, with one unpaired electron and 93% of the atoms' spin on one Ce, it has 4 O at 1.72 Å, where Ce had 8 O at 2.35 Å (of which 4 O are now 2.84 Å away). At a charge of −1, it has 4 O at 1.96 Å, where Ce had 8 O at 2.35 Å (of which 4 O are now 2.96 Å away), and lies 0.6 Å off the site.", "The defect's own relaxation in HSE06 gained 0.12 eV at +1, 0.16 eV at 0 and 0.05 eV at −1.", "At a charge of 0 the defect can capture a hole from the valence-band top, which frees 2.96 eV. The atoms then move, by 1.6 amu^½ Å in mass-weighted distance, and give 0.85 eV to phonons, so the emission peaks at 2.11 eV. Of that relaxation, 0.20 eV is the correction for the cell's size, mostly for the ions' polarisation beyond it. The motion and its forces are only those within the cell. By the forces that set off that motion, the phonons' mean energy is 64 meV, and so the Huang–Rhys factor is 13. That makes the band 0.55 eV wide at half its height in the cold, and 0.60 eV at 300 K. The two states' parabolas cross 1.3 eV up, which is the classical barrier to capture without light. Any error in HSE06's gap passes into these energies. Stiff modes rule the phonons' mean energy, so the Huang–Rhys factor is a lower bound. This hybrid's light, as it's calculated here, wasn't checked against measurement.", "HSE06 often makes so wide a gap too narrow, by a few tenths of an eV or, in the widest, by over 2 eV, so levels may lie further from one edge or both than is given, and one just inside the true gap may be missed."], "on DD-RSH-CAM": ["Our DFT code then relaxed the perfect cell and four of the defect's structures in DD-RSH-CAM, on the same lattice. The perfect cell's atoms hardly moved. The valence-band top is the perfect cell's highest level, moved by DD-RSH-CAM's step from its k-point to the true top, and the gap of 5.1 eV is DD-RSH-CAM's by our DFT code. DD-RSH-CAM's share of exact exchange falls from 100% at short range to 15% at long range, which is the inverse of the crystal's electronic permittivity, and is half way between at 0.3 Å. Where a band edge is made of f levels, DD-RSH-CAM's gap can be far too wide. In our tests of CeO₂ and ThO₂, whose f shells are empty, it is 5.0 and 7.3 eV, where HSE06 gives 3.6 and 6.1.", "The study in r²SCAN has these doubts. At a charge of −1, but for the move of the conduction-band bottom to HSE06's, electrons are bound hardly more deeply than in the perfect crystal, if at all, and may lie on the host. So that charge isn't counted. Whether a charge more negative than +1 is stable isn't known, since that turns on an energy that this method can't give. The hybrid started only from its structures, so a level beside a charge of −1 isn't settled here either.", "At each structure's end our DFT code searched for a lower electronic state, with the net spin free. The atoms were held in that search, so it can miss a state that is lower only once they have moved. For the states that count it found none more than 0.03 eV lower.", "With r²SCAN, VASP also relaxed the states that are stable or nearly so in a larger supercell, of 117 atoms whose images lie 12.8 Å apart, and corrected them likewise. That changed their energies by +0.14 eV at +1, +0.01 eV at 0 and +0.02 eV at −1. DD-RSH-CAM wasn't run in that cell, and its energies at those charges are given the same changes. Any other charge takes the change of the nearest one that was repeated.", "As the Fermi level rises through the gap, the defect's charge seems to go from +1 to 0, then −1. (+1/0) lies 3.41 eV above the valence-band top and 1.73 eV below the conduction-band bottom. (0/−1) isn't settled, and came out 3.81 eV above the valence-band top and 1.32 eV below the conduction-band bottom.", "Counting from the valence-band top, the study from r²SCAN's energies, in HSE06's gap of 3.6 eV, has (+1/−1) at 2.64 eV. That puts (+1/−1) 0.99 eV below HSE06's conduction-band bottom. Not all of that study's levels are settled.", "At a charge of +1, it has 4 O at 1.71 Å, where Ce had 8 O at 2.35 Å (of which 4 O are now 2.88 Å away). At a charge of 0, with one unpaired electron and 98% of the atoms' spin on one Ce, it has 4 O at 1.71 Å, where Ce had 8 O at 2.35 Å (of which 4 O are now 2.87 Å away). At a charge of −1, it has 4 O at 1.96 Å, where Ce had 8 O at 2.35 Å (of which 4 O are now 3.02 Å away), and lies 0.6 Å off the site.", "The defect's own relaxation in DD-RSH-CAM gained 0.36 eV at +1, 0.44 eV at 0 and 0.12 eV at −1.", "At a charge of 0 the defect can capture a hole from the valence-band top, which frees 3.41 eV. The atoms then move, by 1.7 amu^½ Å in mass-weighted distance, and give 1.04 eV to phonons, so the emission peaks at 2.36 eV. Of that relaxation, 0.21 eV is the correction for the cell's size, mostly for the ions' polarisation beyond it. The motion and its forces are only those within the cell. By the forces that set off that motion, the phonons' mean energy is 65 meV, and so the Huang–Rhys factor is 16. That makes the band 0.61 eV wide at half its height in the cold, and 0.66 eV at 300 K. The two states' parabolas cross 1.3 eV up, which is the classical barrier to capture without light. Any error in DD-RSH-CAM's gap passes into these energies. Stiff modes rule the phonons' mean energy, so the Huang–Rhys factor is a lower bound. This hybrid's light, as it's calculated here, wasn't checked against measurement."]}, "run_times": ["HSE06 single point, with a search for lower states, in our DFT code, 2 runs (60 atoms): 343 to 368 s each on 8 vCPUs (AMD EPYC, Intel Xeon).", "HSE06 relaxation, with a search for lower states, in our DFT code, 5 runs (60 atoms): 157 to 5,523 s each on 8 vCPUs (AMD EPYC, Intel Xeon).", "HSE06 band edges of the host in our DFT code (3 atoms): 9 s on 16 vCPUs (AMD EPYC).", "DD-RSH-CAM single point, with a search for lower states, in our DFT code, 2 runs (60 atoms): 229 to 804 s each on 8 vCPUs (AMD EPYC).", "DD-RSH-CAM relaxation, with a search for lower states, in our DFT code, 6 runs (60 atoms): 226 to 5,190 s each on 8 vCPUs (AMD EPYC, Intel Xeon).", "DD-RSH-CAM band edges of the host in our DFT code (3 atoms): 10 s on 16 vCPUs (AMD EPYC).", "HSE06 single point of a reference in our DFT code, 2 runs (1 to 2 atoms): 25 to 57 s each on 8 vCPUs (AMD EPYC).", "r²SCAN single point, with a search for lower states, in our DFT code, 3 runs (60 atoms): 41 to 161 s each on 8 vCPUs (AMD EPYC, Intel Xeon).", "r²SCAN single point of a reference in our DFT code, 2 runs (1 to 2 atoms): 3 to 6 s each on 8 vCPUs (AMD EPYC)."]}